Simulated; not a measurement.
{"formula": "AgMg2GaSe4", "space_group": "I-42m", "property": "Seebeck coefficient against doping and temperature", "of": {"carriers": "holes"}, "method": {"name": "Boltzmann equation at a constant relaxation time, on r²SCAN's bands with spin–orbit coupling and without rVV10", "program": "The DFT code and BoltzTraP2 26.3.1"}, "notes": ["BoltzTraP2 interpolated the bands from 134 k-points that symmetry leaves distinct, and misses further points near the edges by about 2 meV.", "Each mass is that of one parabolic band with as many holes and the same conductivity or Seebeck coefficient.", "The values without an axis are for grains of all orientations side by side.", "While one sign of carrier conducts, the coefficient depends on how the relaxation time changes with energy, and not on its length. The second set of values has scattering in proportion to the density of states, which in doped crystals missed measurements by more, nearly always falling short, and sometimes had the wrong sign.", "Doping only moves the Fermi level in the static crystal's bands, which is crude at 10²¹ per cm³. Phonon drag and polarons are left out, and whether the crystal can be so doped or so heated isn't calculated.", "The remaining notes are on the crystal's structure and ground state.", "r²SCAN+rVV10 puts Cu's and Ag's filled d levels too high, so such a compound's gap is typically 0.6 to 1.1 eV too narrow, and can close."], "caution": "Some of these results are doubtful; see the notes after them.", "structure": {"cell": {"a": 5.987, "c": 11.27}, "sites": [["Ag", "2a", 0, 0, 0], ["Mg", "4d", 0, 0.5, 0.25], ["Ga", "2b", 0, 0, 0.5], ["Se", "8i", 0.2324, 0.2324, 0.3769]], "relaxed_in": "r²SCAN+rVV10", "starting_structure": "a calculated one, made by putting other elements into a structure from the Materials Project or the Crystallography Open Database and relaxing it with the learned potential PET-OMat"}, "values": {"net_doping_per_cm3": [1e+18, 1e+19, 1e+20, 1e+21], "seebeck_coefficient_microvolt_per_K": {"300 K": [626, 431, 259, 124], "600 K": [758, 560, 364, 178], "900 K": [807, 609, 411, 217]}, "seebeck_coefficient_with_scattering_by_density_of_states_microvolt_per_K": {"300 K": [459, 265, 98, 19], "600 K": [627, 430, 238, 89], "900 K": [720, 522, 326, 157]}, "seebeck_coefficient_by_axis_microvolt_per_K": {"a": {"300 K": [643, 448, 270, 128], "600 K": [765, 567, 371, 183], "900 K": [815, 616, 419, 225]}, "c": {"300 K": [590, 397, 233, 115], "600 K": [740, 542, 347, 165], "900 K": [784, 585, 388, 193]}}, "conductivity_over_relaxation_time_1e18_per_ohm_m_s": {"300 K": [0.019, 0.19, 1.7, 13], "600 K": [0.011, 0.11, 1.1, 9.3], "900 K": [0.0083, 0.083, 0.82, 7.5]}, "conductivity_over_relaxation_time_by_axis_1e18_per_ohm_m_s": {"a": {"300 K": [0.019, 0.19, 1.8, 14], "600 K": [0.012, 0.12, 1.2, 10], "900 K": [0.0094, 0.094, 0.93, 8.6]}, "c": {"300 K": [0.019, 0.19, 1.6, 10], "600 K": [0.0091, 0.09, 0.87, 7.1], "900 K": [0.0062, 0.062, 0.61, 5.3]}}, "fermi_level_below_the_valence_band_top_eV": {"300 K": [-0.1, -0.04, 0.02, 0.1], "600 K": [-0.31, -0.19, -0.07, 0.06], "900 K": [-0.54, -0.36, -0.18, 0.01]}, "conductivity_mass_in_electron_masses": {"300 K": [1.5, 1.5, 1.6, 2.2], "600 K": [2.5, 2.5, 2.6, 3.0], "900 K": [3.4, 3.4, 3.4, 3.8]}, "seebeck_mass_in_electron_masses": {"300 K": [2.8, 2.9, 3.4, 4.7], "600 K": [3.9, 3.9, 3.9, 4.0], "900 K": [3.8, 3.8, 3.8, 3.7]}, "highest_power_factor_over_relaxation_time_1e10_W_per_m_K2_s": {"300 K": 20, "600 K": 30, "900 K": 35}, "doping_at_that_power_factor_per_cm3": {"300 K": 8e+20, "600 K": 1e+21, "900 K": 1e+21}, "seebeck_coefficient_at_that_power_factor_microvolt_per_K": {"300 K": 140, "600 K": 182, "900 K": 217}, "gap_of_these_bands_eV": 1.98}, "ground_state": {"method": "r²SCAN+rVV10", "program": "dft", "energy_above_hull_meV_per_atom": 17, "magnetic_order": "none"}, "notes_on_the_results": {"notes": ["The bands have a gap of 1.98 eV, against a gap of 2.04 eV without spin–orbit coupling.", "Within 0.3 eV of their top, the valence bands have maxima at Γ (one valley), at Γ (one valley, 0.09 eV lower), at a point near k = (0.6, 0, 0.01) (4 valleys, in one spin–orbit branch, 0.11 eV lower) and at Γ (one valley, 0.30 eV lower). Here k is in the reciprocal axes of the conventional cell. Valleys with a barrier of under 15 meV between them count as one. Where the coupling parts the spins, a valley that is named for a point may lie beside it.", "The highest power factor is sought among the dopings of 10¹⁷ to 10²¹ per cm³ that give the coefficient the carriers' own sign, and leave the Fermi level within 0.5 eV of the gap. At 900 K it is still rising at one of those limits."], "on_the_method": {"known_error": "In our only tests with gaps over 1 eV in r²SCAN, on three oxides and TiCoSb, whose gaps reach 2.2 eV, it fell short of all 14 measured coefficients, typically by a third."}}, "run_times": {"this_property": ["r²SCAN single point, 2 runs (8 atoms): 8 s (75 k-points) and 11 s (200 k-points) on 4 vCPUs.", "r²SCAN single point with band energies, 2 runs (8 atoms, 75 k-points): 9 s (bands at 3 k-points) and 18 s (bands at 49 k-points) on 4 vCPUs (AMD EPYC).", "r²SCAN+SOC single point with band energies, 3 runs (8 atoms, 75 k-points): from 15 s (bands at 28 k-points) to 33 s (bands at 104 k-points) on 16 vCPUs (AMD EPYC), summing to 66 s.", "r²SCAN+SOC single point with band energies (8 atoms, 75 k-points, bands at 3 k-points): 27 s on 4 vCPUs (AMD EPYC).", "BoltzTraP2, band interpolation and Boltzmann transport (8 atoms, 10 bands, 134 irreducible k-points): 9 s on 4 vCPUs (AMD EPYC).", "BoltzTraP2, band interpolation and search for valleys (8 atoms, 10 bands, 134 irreducible k-points): 8 s on 4 vCPUs (AMD EPYC).", "Together these used 24 vCPU-minutes."]}}